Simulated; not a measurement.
{"formula": "BaBiO2I", "space_group": "Cmcm", "property": "relaxed structure and formation energy", "method": {"name": "r²SCAN", "program": "dft", "known_error": "On oxides and halides in our tests, it missed measured formation enthalpies by 0.07 eV per atom and volumes by 1% on average. Its competing phases and elements may have used one too. Put on one zero, their energies agreed within 0.13 meV per atom in nine of ten, but about one magnetic run in fifty ended in another state."}, "notes": ["The values with spin–orbit coupling rest on a further run, with no atom moved. All the others leave it out. In our tests on four compounds of Pb, formation energies lay 0.12 eV per atom below measured enthalpies on average without the coupling, and 0.03 below with it.", "The hull is built from a list of measured and predicted phases of these elements, in the same method. Most of those were relaxed by a learned potential and then loosely by DFT, which in a few left the potential's cell as it was.", "Without spin–orbit coupling, which lowers free atoms of Tl, Pb, Bi and Po, the cohesive energy is too high.", "The formation energy is relative to bcc Ba, rhombohedral Bi, O₂ molecules and solid I₂.", "Our list of phases has no other structure of this formula, so none was compared.", "With spin–orbit coupling a gap in r²SCAN is usually too narrow, so it needn't be nearer the real one than the gap without."], "values": {"formation_energy_eV_per_atom": -2.023, "energy_above_hull_meV_per_atom": 0, "cohesive_energy_eV_per_atom": 4.27, "band_gap_eV": 3.43, "gap_is_direct": false, "least_direct_gap_eV": 3.63, "density_g_per_cm3": 6.56, "volume_Å3_per_atom": 25.57, "magnetic_order": "none", "formation_energy_with_spin_orbit_eV_per_atom": -1.937, "band_gap_with_spin_orbit_eV": 3.13, "least_direct_gap_with_spin_orbit_eV": 3.27, "dimensions_of_bonding": 3, "is_polar": false, "nearest_neighbours_Å": {"Bi–O": 2.22, "Ba–O": 2.67, "Ba–I": 3.6}, "neighbours": {"Ba": "4 O at 2.67 Å and 4 I (2 at 3.60 and 2 at 3.75 Å) [BaO₄I₄ square antiprism]", "Bi": "4 O at 2.22 Å [BiO₄, all to one side, with angles of 75, 83 and 128°]", "O": "2 Bi at 2.22 Å (105° apart) and 2 Ba at 2.67 Å", "I": "4 Ba (2 at 3.60 and 2 at 3.75 Å)"}, "shortest_distances_of_other_pairs_Å": {"Bi–Bi": 3.52, "Ba–Bi": 3.89}, "lowest_mixture_of_other_formulas": [{"formula": "Ba3BiO3I3", "space_group": "Pnma", "share_of_atoms": 0.6, "formation_energy_eV_per_atom": -2.271, "structure_is_by_analogy": true}, {"formula": "Bi5O7I", "space_group": "Ibca", "share_of_atoms": 0.26, "formation_energy_eV_per_atom": -1.267, "structure_is_from": "the Materials Project"}, {"formula": "BaBi2O4", "space_group": "C2/m", "share_of_atoms": 0.14, "formation_energy_eV_per_atom": -1.831, "structure_is_by_analogy": true}], "energy_above_that_mixture_meV_per_atom": -75}, "measured": ["Measured at an unlisted temperature: a = 6.049 Å, b = 14.022 Å and c = 5.821 Å (Charkin et al., Journal of Solid State Chemistry 175, 316, 2003; COD 1533337). The relaxed volume is 3.6% larger. In the measured cell, the relaxed fractional coordinates put every atom within 0.18 Å of its measured place. One Ba atom's 4 nearest O in the measured crystal lie at a mean of 2.54 Å, and in the relaxed one the same atoms lie at a mean of 2.67 Å. One Bi atom's 4 nearest O in the measured crystal lie at a mean of 2.31 Å, and in the relaxed one the same atoms lie at a mean of 2.22 Å. Either the calculation or the measurement may be at fault, since published coordinates are often much less sure than the cell.", "Measured: volume 24.69 Å³/atom (diffraction)."], "structure": {"cell": {"a": 6.11, "b": 14.274, "c": 5.864}, "sites": [["Ba", "4c", 0, 0.1009, 0.25], ["Bi", "4c", 0, 0.432, 0.25], ["O", "8e", 0.2785, 0, 0], ["I", "4c", 0, 0.7527, 0.25]], "relaxed_in": "r²SCAN", "before_relaxation": {"source": "a measured one from the Crystallography Open Database", "space_group": "Cmcm", "cell": {"a": 6.049, "b": 14.022, "c": 5.821}, "sites": [["Ba", "4c", 0, 0.1029, 0.25], ["Bi", "4c", 0, 0.4311, 0.25], ["O", "8e", 0.249, 0, 0], ["I", "4c", 0, 0.752, 0.25]]}}, "notes_on_the_results": {"notes": ["DFT reaches this structure both by itself and after a learned potential has taken the relaxation's first steps. No distortion of lower symmetry was looked for, except any that an order of spins or orbitals brings, so the crystal may be unstable against one.", "Through its 4 O and 4 I, Ba shares edges with 6 Ba and 2 Bi, and corners with 4 Ba and 4 Bi. Through its 4 O, Bi shares edges with 2 Ba and 2 Bi, and corners with 4 Ba.", "The relaxed crystal is itself among the listed phases, one from the Materials Project, and the Materials Project or the COD lists a sample in its space group.", "No moments survive from a start with parallel spins.", "The band gap is indirect, from a point near k = (0.53, 0, 0) to the zone-boundary point k = (0, 1, 0). The least direct gap lies at a point near k = (0.4, 0, 0). Here k is in the reciprocal axes of the conventional cell.", "Without spin–orbit coupling, a wide gap in r²SCAN of an oxide of Bi is typically within about 10% of the measured edge of absorption."]}, "run_times": {"relaxation_and_ground_state": ["r²SCAN single point, 4 runs (10 atoms): from 7 s (36 k-points) to 11 s (160 k-points) on 4 vCPUs (AMD EPYC), summing to 39 s.", "r²SCAN relaxation, 2 runs (10 atoms, 36 k-points): 13 s (5 steps) and 14 s (6 steps) on 4 vCPUs (AMD EPYC).", "r²SCAN single point with band energies, 2 runs (10 atoms, 36 k-points): 10 s (bands at 25 k-points) and 18 s (bands at 63 k-points) on 4 vCPUs (AMD EPYC).", "r²SCAN+SOC single point with band energies, 2 runs (10 atoms, 36 k-points): 9 s (bands at 12 k-points) and 14 s (with a search for the band edges over many further k-points) on 16 vCPUs (AMD EPYC).", "Together these used 12 vCPU-minutes."]}}